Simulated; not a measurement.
{"fragment": "Ru(acac)2(CO)", "formula": "RuC11H14O5", "abbreviations": {"acac": "acetylacetonate, C5H7O2"}, "face": "RuAl(100)", "about": "Part of a network of reactions for the thermal atomic layer deposition of RuAl on itself. The slab was cut from the crystal at rev-vdW-DF2's lattice (a = 2.993 Å), and is 8.8 Å thick, with its lowest 57% of atoms held and Al outermost. In rev-vdW-DF2 it had the lowest surface energy of 8 endings of 5 low-index faces that aren't polar, each in its smallest cell, at chemical potentials midway between those of the film's equilibria with its two neighbouring solids. In rev-vdW-DF2's tests of this slab with Cl, CO and an adatom, a finer k-mesh than the energies' moved an energy of adsorption by up to 0.02 eV (0.9%), a wider cell (where the site was the same) by 0.02 eV (0.9%), and more held layers by 0.02 eV (1.2%), where the percentages are of those energies' mean size.", "method": "Plane-wave PAW DFT. rev-vdW-DF2 made the structures and vibrations, from starts that learned potentials proposed, and r²SCAN+rVV10, optB88-vdW and RPBE are single points on those structures. optB88-vdW is close kin to rev-vdW-DF2, so their agreement shows little, and RPBE has no dispersion, so it binds large fragments too weakly. A star marks what is adsorbed. Each fragment is alone in its cell on a clean face, where a film that grows is crowded and rough. Energies are electronic, with no zero-point energy unless they say so. The slab is Al72Ru54, with its lowest 72 atoms held, in a cell of 1.61 nm² by 27.5 Å, with a dipole correction. Its k-mesh is 2×2 shifted for structures and 3×3 for energies, which are extrapolated from a Gaussian smearing of 0.2 eV. Each energy had a search for lower electronic states. rev-vdW-DF2's also tested for a magnet, and the other methods have spin only where it found one. Free molecules and solids were relaxed in rev-vdW-DF2 too, in cells and meshes of their own, and each method has one cutoff for them and the slab. Atoms count as bonded within 1.22 times the sum of their covalent radii plus 0.1 Å, and hollows of different stacking aren't told apart. Wavenumbers are with the slab held still, so by the reduced mass the stretch of a bond to one of its atoms is too low, by up to about half where that atom is much the lighter.", "search": "The learned potential PET-MAD relaxed 112 starts, which were made by docking it at random sites. It then tried 96 changes to the lowest. Another learned potential relaxed 144 more starts. DFT relaxed 4 of the proposed structures.", "known_errors": ["Against 9 binding energies of H, O and small molecules on Ru, Rh and Ir, derived from measurements, the mean absolute error was 0.33 eV (29% of the mean size) in rev-vdW-DF2, 0.49 (43%) in r²SCAN+rVV10, 0.33 (29%) in optB88-vdW and 0.29 (25%) in RPBE. In rev-vdW-DF2, all of them were too strong. RPBE's error is mostly that of NH₃ and two alkanes, which it binds too weakly or not at all. In rev-vdW-DF2, 7 differences between them of over 0.2 eV (0.61 on average) were 25% off, and 100% had the right sign. So rev-vdW-DF2 missed our pass mark (0.2 eV and 25%, with differences under 50% off and 85% right in sign). Trends between faces are barely tested. No measured case had a halogen, a precursor or a large ligand, or was on Mo or a compound.", "In all 26 whole reactions that were checked against tabulated enthalpies (of metal halides, carbonyls and RuO₄), all four methods put the way from the gaseous precursor to the film too far uphill, by a mean 1.6 to 1.9 eV a molecule (47% to 57% of the mean size). Their spread doesn't show this error, and how it's shared among the steps is unknown.", "A random 75 early fragments were searched again, about three times as hard and from another seed. In rev-vdW-DF2 that found a state over 0.1 eV lower (3% of a mean formation energy) in 6 of them, by at most 0.8 eV. The larger ones among them had had about 50 to 65 starts on PET-MAD, where later ones have 112."], "first_starts_that_became_something_else_on_PET-MAD": {"Ru(acac)(CO)* + acac*": 13, "Ru(CH3CCHC(CH3)O)(acac)(CO2)*": 1}, "formation_energy_eV": {"reaction": "Ru(solid) + 11 CH4(g) + 5 H2O(g) → Ru(acac)2(CO)* + 20 H2(g)", "rev-vdW-DF2": 7.46, "r²SCAN+rVV10": 8.99, "optB88-vdW": 6.62, "RPBE": 11.56, "range": "4.94 eV, 57% of their mean size (2.37 eV without RPBE)", "signs": "agree"}, "in_rev-vdW-DF2": {"bonded": "Ru to 1 Al; O to 1 Al (×5); C to 1 Al", "bonds_to_the_slab_Å": {"Ru1–Al(s)": [2.45], "O7–Al(s)": [1.79], "O15–Al(s)": [1.8], "O21–Al(s)": [1.8], "O29–Al(s)": [1.79], "C30–Al(s)": [2.54], "O31–Al(s)": [2.0]}, "own_bonds_Å": {"Ru1–C6": 2.26, "C2–C6": 1.52, "C6–O7": 1.34, "Ru1–C8": 2.34, "C6–C8": 1.46, "C8–C10": 1.4, "C10–C11": 1.5, "C10–O15": 1.3, "C16–C20": 1.5, "C20–O21": 1.3, "Ru1–C22": 2.34, "C20–C22": 1.4, "Ru1–C24": 2.26, "C22–C24": 1.46, "C24–C25": 1.52, "C24–O29": 1.34, "Ru1–C30": 1.77, "C30–O31": 1.23}, "bader_charge_e": -3.65, "bader_charges_e": {"Ru1": 0.01, "C2": 0.04, "C6": 0.6, "O7": -1.36, "C8": -0.14, "C10": 0.72, "C11": 0.02, "O15": -1.37, "C16": 0.02, "C20": 0.72, "O21": -1.37, "C22": -0.14, "C24": 0.6, "C25": 0.04, "O29": -1.36, "C30": 0.58, "O31": -1.33}, "work_function_eV": {"clean": 3.39, "with_it": 3.36}, "largest_move_of_a_slab_atom_Å": 0.22, "poses_and_their_eV_above_it_on_the_structures_mesh": [["Ru to 1 Al; O to 1 Al (×5); C to 1 Al", 0.0], ["Ru to 4 Al and 1 Ru; O to 1 Al (×4); C to 1 Al", 0.56]], "structure_Å": "Ru1 0.00 0.00 2.53; C2 -2.60 0.79 4.15; H3 -3.24 1.60 4.55; H4 -3.26 0.02 3.73; H5 -2.02 0.36 4.97; C6 -1.72 1.38 3.06; O7 -2.42 1.81 2.01; C8 -0.51 2.06 3.50; H9 -0.15 1.77 4.49; C10 0.09 3.22 3.00; C11 1.26 3.84 3.71; H12 1.00 4.87 4.00; H13 2.11 3.92 3.02; H14 1.57 3.28 4.60; O15 -0.33 3.89 1.97; C16 3.84 1.26 3.71; H17 3.92 2.12 3.02; H18 3.28 1.57 4.61; H19 4.87 1.00 4.00; C20 3.23 0.09 3.00; O21 3.89 -0.33 1.97; C22 2.06 -0.51 3.50; H23 1.77 -0.15 4.49; C24 1.38 -1.72 3.06; C25 0.80 -2.60 4.15; H26 0.02 -3.26 3.73; H27 1.60 -3.24 4.55; H28 0.36 -2.02 4.97; O29 1.81 -2.42 2.01; C30 -1.23 -1.23 2.24; O31 -2.09 -2.09 2.05; Al(s) -0.26 -0.26 0.11; Al(s) -2.39 1.80 0.22; Al(s) -0.31 3.93 0.16; Al(s) 3.93 -0.30 0.16; Al(s) 1.80 -2.39 0.22; Al(s) -2.38 -2.38 0.09"}, "doubts": ["Some of these results are doubtful; see the notes after them."], "notes_on_the_results": {"doubts": ["In DFT 1 of its 4 starts didn't stay whole, and the lowest of those became Ru(acac)(CO)* + acac*, so this minimum may be a high and short-lived one, whose energy is no guide to how strongly the face binds it."]}, "run_times": ["a search for a fragment's poses with the learned potential PET-MAD (157 atoms): 2,331 s on 16 vCPUs (AMD EPYC).", "relaxations with a learned potential, and not DFT (157 atoms): 60 s on one shared H100.", "rev-vdW-DF2 relaxation of a slab, 5 runs (126 to 157 atoms): 84 to 1,365 s each on 16 vCPUs (AMD EPYC).", "rev-vdW-DF2 single point on a slab, with a search for lower electronic states, 3 runs (126 to 157 atoms): 52 to 442 s each on 16 vCPUs (AMD EPYC).", "r²SCAN+rVV10 single point on a slab, with a search for lower electronic states, 2 runs (126 to 157 atoms): 322 to 325 s each on 16 vCPUs (AMD EPYC).", "optB88-vdW single point on a slab, with a search for lower electronic states, 2 runs (126 to 157 atoms): 91 to 124 s each on 16 vCPUs (AMD EPYC).", "RPBE single point on a slab, with a search for lower electronic states, 2 runs (126 to 157 atoms): 63 to 114 s each on 16 vCPUs (AMD EPYC).", "rev-vdW-DF2 force constants of an adsorbate by finite differences in the DFT code, 6 runs (157 atoms): 1,248 to 1,657 s each on 16 vCPUs (AMD EPYC)."]}